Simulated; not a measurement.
{"material": "amorphous Ge₃₄Sb₁₂Te₅₄", "nominal_atomic_percent": {"Ge": 34.0, "Sb": 12.0, "Te": 54.0}, "how_its_cells_were_made": "A learned potential (a NEP) cooled 6 melts of about 100 atoms (starting temperature 1200 K) at 2.1 to 6.3 K/ps, under 0.3 GPa, and another, PET-MAD, annealed them. VASP, in r²SCAN+rVV10 without spin, then relaxed each glass's atoms and volume at 0 K. The melts were cooled under a load, which was chosen to bring six trial glasses near their measured densities. So fast a quench leaves more disorder than a real glass has, and the composition may really crystallise or unmix.", "cell": "Number 6 of 6. One cell's values scatter about the glass's.", "atoms_in_the_cell": {"Ge": 34, "Sb": 12, "Te": 54}, "structure": {"method": "A learned potential's quench, last relaxed in r²SCAN+rVV10 by our DFT code.", "cubic_cell_side_angstrom": 14.772, "positions_angstrom": {"Ge": [[11.59, 0.96, 5.2], [9.41, 9.21, 2.81], [7.27, 10.94, 13.49], [3.41, 1.98, 5.84], [4.89, 13.88, 0.08], [10.11, 5.56, 12.16], [8.02, 5.87, 3.52], [3.83, 5.73, 5.67], [14.73, 1.82, 11.38], [0.23, 11.91, 12.65], [1.25, 10.61, 6.93], [0.65, 13.49, 9.21], [7.13, 9.49, 3.75], [13.61, 11.75, 9.57], [5.13, 9.78, 2.26], [0.3, 2.55, 0.56], [12.16, 1.18, 9.18], [10.36, 12.02, 5.74], [12.07, 3.05, 3.81], [2.54, 7.38, 7.05], [0.67, 4.43, 3.91], [5.52, 1.68, 11.94], [5.17, 1.96, 7.55], [5.97, 8.06, 0.48], [2.18, 14.62, 5.4], [1.99, 14.53, 2.45], [14.55, 5.62, 12.02], [9.87, 1.71, 12.35], [1.39, 12.34, 1.42], [9.41, 13.01, 9.73], [12.52, 8.37, 13.59], [1.43, 8.57, 0.21], [9.55, 8.85, 11.27], [3.62, 10.89, 4.0]], "Sb": [[12.52, 10.97, 2.3], [11.19, 0.57, 1.14], [10.22, 7.18, 8.06], [9.03, 14.54, 14.13], [7.25, 1.64, 3.95], [7.79, 4.35, 10.38], [11.82, 3.61, 10.45], [7.23, 10.28, 7.54], [4.39, 11.6, 10.9], [3.17, 5.11, 1.54], [13.97, 14.35, 5.54], [3.62, 4.52, 9.76]], "Te": [[11.81, 7.99, 10.27], [9.17, 7.72, 13.56], [14.52, 1.09, 7.92], [8.6, 3.89, 5.1], [2.27, 6.8, 3.63], [0.42, 8.16, 12.42], [13.08, 5.16, 4.98], [9.65, 11.38, 11.92], [3.9, 9.71, 6.41], [14.23, 1.64, 2.95], [0.08, 8.06, 6.61], [6.39, 12.5, 9.02], [13.26, 8.37, 1.45], [13.19, 1.94, 13.58], [13.96, 5.26, 9.46], [4.03, 1.07, 9.71], [10.23, 0.71, 7.46], [1.64, 3.76, 12.4], [3.16, 7.34, 9.61], [1.5, 14.25, 11.67], [10.06, 10.92, 0.95], [10.15, 6.74, 2.28], [1.93, 4.01, 6.61], [7.84, 1.44, 10.47], [13.85, 12.85, 0.23], [8.71, 3.8, 13.63], [6.32, 12.02, 1.5], [3.67, 7.03, 14.24], [5.39, 4.54, 12.02], [5.66, 9.31, 11.9], [9.98, 10.76, 8.14], [2.72, 13.18, 7.61], [12.43, 5.61, 13.68], [1.36, 10.44, 9.63], [6.78, 1.0, 0.54], [6.01, 4.47, 7.96], [7.15, 7.47, 5.41], [10.18, 4.3, 8.22], [6.84, 0.32, 6.45], [4.21, 13.6, 3.83], [7.52, 11.73, 5.04], [0.26, 5.18, 1.06], [11.17, 9.62, 4.71], [1.04, 10.68, 3.46], [10.07, 14.3, 3.59], [4.62, 2.78, 3.67], [13.2, 11.91, 6.87], [2.5, 11.02, 14.02], [11.84, 14.03, 10.91], [7.82, 7.73, 9.59], [6.15, 13.29, 12.5], [6.27, 5.56, 1.58], [2.58, 1.15, 0.22], [10.49, 3.25, 1.65]]}}, "density": {"method": "The volume that VASP's r²SCAN+rVV10 gave after the learned potential's quench.", "known_error": "It was about 4% under the measured density in 32 chalcogenide glasses and films.", "g_per_cm3": 5.57}, "thermal_conductivity": {"method": "Calculated by the harmonic theory of Allen and Feldman, in r²SCAN+rVV10 without spin, by our plane-wave PAW DFT code. That relaxed the cell's atoms again at its volume, to 0.003 eV/Å, and found its force constants by perturbation theory, at 300 eV and Γ. They were interpolated to 4×4×4 wavevectors, with the long-ranged forces of the Born charges. A mode's diffusivity sums its couplings to the others by the heat flux, and we gave that sum's delta function a Gaussian's standard deviation of 0.3 meV, which is four spacings of the lower half of the modes. The modes have Bose–Einstein statistics, and the structure is frozen at every temperature. Anharmonicity, the long free paths of sound waves, any electrons' heat and a film's interfaces are left out.", "known_error": "It usually reads low, and it failed its check on changes. For about 35 chalcogenide glasses and films at room temperature, it gave a median of about 0.75 of the measured value, and 0.6 to 1.15 for eight in ten. Most bulk selenides read about 0.7, as did Ge₂Sb₂Te₅, the best-measured film, while one laboratory's films and two Te-rich glasses mostly read high. It followed the changes among bulk Ge–Ga–Se glasses, but among like tellurides it did worse than assuming none. Other temperatures are unchecked, and many such glasses soften or crystallise below 600 K.", "at_300_k_w_per_m_k": 0.158, "along_x_y_and_z_at_300_k_w_per_m_k": [0.152, 0.157, 0.164], "by_temperature_w_per_m_k": {"100 K": 0.148, "150 K": 0.154, "200 K": 0.156, "250 K": 0.157, "300 K": 0.158, "400 K": 0.158, "500 K": 0.159, "600 K": 0.159}}, "dielectric_response": {"method": "Perturbation theory in r²SCAN+rVV10 by our DFT code, on one shifted k-point, with the ions' part from the harmonic modes at Γ. One soft mode can dominate that part in a cell.", "known_error": "These weren't checked against measurements, and defect levels in a quenched cell's gap can inflate them. In 99 chalcogenide cells the electronic constant was a median 6% above that of a method in VASP, and the static one 9%. In this cell, the program warned that the k-points may be too few for this response.", "electronic_dielectric_constant": 19.9, "static_dielectric_constant": 40.6, "mean_born_charges_e": {"Ge": 2.01, "Sb": 2.86, "Te": -1.9}}, "notes_on_the_results": {"remarks": ["6 of the 6 melts showed Bragg peaks at first, and ended amorphous only when cooled again, faster."]}, "run_times": ["r²SCAN+rVV10 relaxation, perturbation theory with a field and Allen–Feldman sums in our DFT code (100 atoms): 3,106 s on 16 vCPUs (AMD EPYC)."]}